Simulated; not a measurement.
{"formula": "Dy4BIBr4", "space_group": "C2/m", "property": "orbital make-up of the electronic states", "method": {"name": "r²SCAN+rVV10, with Löwdin's projections of the states", "program": "our DFT code", "known_error": "In our tests on 61 crystals, our DFT code and VASP agreed within 0.05 eV on a centre and 1 point on a share nine times in ten, but another choice of orbitals often changes a share by 10 to 60% of itself, and typically moves a centre by 0.1 eV, or by 0.3 for an early metal's d and 0.7 for a metal's p."}, "notes": ["Our DFT code projects the states on free atoms' orbitals, made orthogonal by Löwdin's method, and our own script averages over energy, so counts and shares are approximate.", "A shell's centre is the mean energy of the middle 80% of its filled states, over all its element's atoms, and its marks are the means around their 10% and 90% points. Its count includes its share of the bonds, so a formally empty shell has one too.", "Energies are from the Fermi level, and states are counted down to −17 eV. A shell may have gaps between its marks, so its centre is a mean and needn't be a level. Weight in a distant band can pull a mark far out, and the centre too.", "Densities of states are of both spins, and are converged to about 5%, except beside narrow peaks and in dips. Those at the Fermi level are averaged over about 0.1 eV, so beside a steep edge they take in its tail.", "The rest of the states lies in shells that aren't named, such as most elements' outer s, or in no orbital, as between the atoms. Most metals' empty p shells aren't projected on, so their neighbours' counts and shares take in part of that weight.", "The d shell of Dy is wide enough to take in part of the neighbours' states, so its weight in the filled states and at the Fermi level can be too high.", "These states are calculated without spin–orbit coupling, which would split Br 4p and I 5p.", "The remaining notes are on the crystal's structure and ground state.", "Dy is calculated as trivalent, with its 4f electrons held in the core, so their moment and levels are left out. Its PAW file is pslibrary's, regenerated with an added f projector that was set by agreement with VASP.", "The ground state's values with spin–orbit coupling are our DFT code's without it, plus the changes that VASP finds in r²SCAN, since our DFT code can't add it with our PAW files that hold 4f electrons in the core."], "structure": {"cell": {"a": 17.484, "b": 3.92, "c": 8.379, "beta": 104.39}, "sites": [["Dy", "4i", 0.1464, 0, 0.0753], ["Dy", "4i", 0.5018, 0, 0.2007], ["B", "2a", 0, 0, 0], ["I", "2c", 0, 0, 0.5], ["Br", "4i", 0.3288, 0, 0.1636], ["Br", "4i", 0.3276, 0, 0.6683]], "relaxed_in": "r²SCAN+rVV10", "starting_structure": "a calculated one from the Open Quantum Materials Database"}, "values": {"filled_shells": {"Dy 5d": {"electrons_per_atom": 2.0, "centre_eV": -3.04, "lower_mark_eV": -6.5, "upper_mark_eV": -0.3}, "B 2p": {"electrons_per_atom": 2.6, "centre_eV": -1.6, "lower_mark_eV": -2.3, "upper_mark_eV": -1.1}, "I 5p": {"electrons_per_atom": 5.3, "centre_eV": -4.52, "lower_mark_eV": -6.0, "upper_mark_eV": -3.6}, "Br 4p": {"electrons_per_atom": 5.3, "centre_eV": -5.65, "lower_mark_eV": -6.8, "upper_mark_eV": -4.8}}, "states_at_the_fermi_level_per_eV_per_atom": 0.38, "mean_states_per_eV_per_atom_in_ranges_from_the_fermi_level": {"−1.5 to 0 eV": 0.26, "−0.3 to 0 eV": 0.34, "0 to 0.3 eV": 0.38, "0 to 1.5 eV": 0.28}, "shares_at_the_fermi_level_percent": {"Dy 5d": 88, "Br 4p": 4, "I 5p": 2, "B 2p": 2, "the rest": 3}, "states_at_the_fermi_level_per_eV_per_atom_of_its_element": {"Dy 5d": 0.84, "B 2p": 0.088, "I 5p": 0.095, "Br 4p": 0.034}}, "ground_state": {"method": "r²SCAN+rVV10", "program": "our DFT code", "energy_above_hull_meV_per_atom": 2, "magnetic_order_without_4f_moments": "none"}, "notes_on_the_results": {"notes": ["Within 1.5 eV of the Fermi level the density of states, per eV and atom and averaged over about 0.1 eV, is highest (0.70) at the lower end of that range. Within 1.5 eV of the Fermi level it is lowest (0.024) at −0.85 eV.", "The remaining notes are on the crystal's structure and ground state.", "Dy is really divalent in salts such as its diiodide, but is held trivalent here. This crystal's salt-forming anions can't take three electrons from each Dy, so it may really hold Dy²⁺, with another gap, volume and energy, or lie above a mixture that does."]}, "run_times": {"this_property": ["Our DFT code, r²SCAN+rVV10 single point with density of states (10 atoms, 405 k-points, 2,312-point k-mesh for the density of states): 87 s on 16 vCPUs (Intel Xeon)."]}}